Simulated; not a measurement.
{"formula": "K3PaF8", "space_group": "I4/mmm", "property": "spin–orbit splittings at the band edges", "method": {"name": "r²SCAN with spin–orbit coupling", "program": "dft", "known_error": "In our tests on 11 semiconductors with no atom heavier than tellurium, r²SCAN's split-off energies were typically 5% under the measured ones (in Carrier and Wei, arXiv:cond-mat/0403409), while its gaps are usually too narrow, and its spin splittings have had only one test against measurement (Sakano et al., arXiv:1205.3005)."}, "notes": ["The bands, and so the gap, were made self-consistent with spin–orbit coupling, with no atom moved.", "The crystal has an inversion, which with time reversal keeps every level twofold, so no band's spins are split.", "Coordinates of k are in the reciprocal axes of the conventional cell.", "The remaining notes are on the crystal's structure and ground state.", "Few compounds of Pa have been made, so a missing competing phase is likelier than usual.", "Where empty 5f levels set the gap, that in r²SCAN can be far narrower than a hybrid functional's, and we haven't tested it against measurement.", "With spin–orbit coupling a gap in r²SCAN is usually too narrow, so it needn't be nearer the real one than the gap without."], "values": {"r²SCAN_gap_without_the_coupling_eV": 5.06, "r²SCAN_gap_with_the_coupling_eV": 4.83, "valence_top_at": "zone-boundary point k = (0, 0, 1)", "conduction_bottom_at": "zone-boundary point k = (0.5, 0, 0.5)", "valence_spin_splitting_meV": 0, "valence_spin_splitting_coefficient_α_eV_Å": 0, "conduction_spin_splitting_meV": 0, "conduction_spin_splitting_coefficient_α_eV_Å": 0}, "structure": {"cell": {"a": 5.924, "c": 11.754}, "sites": [["K", "2a", 0, 0, 0], ["K", "4d", 0, 0.5, 0.25], ["Pa", "2b", 0, 0, 0.5], ["F", "16m", 0.2157, 0.2157, 0.3911]], "relaxed_in": "r²SCAN", "starting_structure": "a calculated one from the Alexandria database"}, "ground_state": {"method": "r²SCAN", "program": "dft", "energy_above_hull_meV_per_atom": 0, "magnetic_order": "none"}, "notes_on_the_results": {"notes": ["Without the coupling, neither edge is a threefold level that lies clear of the other bands, so no split-off energy is given."]}, "run_times": {"this_property": ["r²SCAN+SOC single point with band energies (12 atoms, 75 k-points, with a search for the band edges over many further k-points): 6 s on 16 vCPUs (AMD EPYC)."]}}